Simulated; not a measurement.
{"formula": "RbMnScF6", "space_group": "P312", "property": "orbital make-up of the electronic states", "method": {"name": "r²SCAN+U (U = 1.7 eV on Mn), with Löwdin's projections of the states", "program": "our DFT code", "known_error": "In our tests on eleven compounds of Cr to Ni, VASP's U, which acts on other orbitals than our DFT code's, gave the d states 1 to 9 points more of the valence edge, in one made the lowest empty state another band's, and moved the d states' centre up by up to 0.4 eV and the anion's p down by up to 0.6 in the five where those were compared, while another choice of orbitals often changes a share by 10 to 60% of itself."}, "notes": ["Our DFT code projects the states on free atoms' orbitals, made orthogonal by Löwdin's method, and our own script averages over energy, so counts and shares are approximate.", "A shell's centre is the mean energy of the middle 80% of its filled states, over all its element's atoms, and its marks are the means around their 10% and 90% points. Its count includes its share of the bonds, so a formally empty shell has one too.", "What a shell has below the lowest energy that is counted, as in the 2s bands of N, O and F, is left out, so its count can be short.", "Energies are from the valence-band top, and states are counted down to −12 eV, or −17 for Rb 4p. A shell may have gaps between its marks, so its centre is a mean and needn't be a level. Weight in a distant band can pull a mark far out, and the centre too.", "The U lowers the filled states of the shell that it acts on and raises the empty ones, so these figures depend on its size.", "The shares of the highest filled and the lowest empty state are means over any states that are degenerate with them. Those within 0.3 eV can differ, since a flatter band nearby can outweigh that state.", "The d shell of Sc is wide enough to take in part of the neighbours' states, so its weight in the filled states can be too high.", "These states are calculated without spin–orbit coupling, which would split Rb 4p.", "The remaining notes are on the crystal's structure and ground state.", "In our tests on five chlorides and bromides, the gap in r²SCAN with a U was up to 1.5 eV too narrow. We have tested no fluoride, whose gap may be several eV too narrow.", "r²SCAN+U can choose the wrong magnetic order, or give one to a crystal that really has none."], "caution": "Some of these results are doubtful; see the notes after them.", "values": {"filled_shells": {"Rb 4p": {"electrons_per_atom": 6.0, "centre_eV": -8.85, "lower_mark_eV": -8.9, "upper_mark_eV": -8.7}, "Mn 3d": {"electrons_per_atom": 5.1, "centre_eV": -1.57, "lower_mark_eV": -4.8, "upper_mark_eV": 0.0}, "Sc 3d": {"electrons_per_atom": 1.0, "centre_eV": -4.61, "lower_mark_eV": -5.1, "upper_mark_eV": -3.6}, "F 2p": {"electrons_per_atom": 5.7, "centre_eV": -3.95, "lower_mark_eV": -5.0, "upper_mark_eV": -3.1}}, "shares_within_0.3_eV_of_the_valence_band_top_percent": {"Mn 3d": 69, "F 2p": 28, "Sc 3d": 1, "the rest": 2}, "shares_within_0.3_eV_of_the_conduction_band_bottom_percent": {"Sc 3d": 31, "F 2p": 2, "the rest": 67}, "shares_of_the_highest_filled_state_percent": {"Mn 3d": 68, "F 2p": 30, "the rest": 2}, "shares_of_the_lowest_empty_state_percent": {"Sc 3d": 11, "F 2p": 1, "the rest": 89}, "other_spins_edge_below_the_valence_band_top_eV": 2.95, "other_spins_edge_above_the_conduction_band_bottom_eV": 0.36, "top_and_bottom_have_opposite_spins": false}, "structure": {"cell": {"a": 5.619, "c": 5.906}, "sites": [["Rb", "1a", 0, 0, 0], ["Mn", "1d", "1/3", "2/3", 0.5], ["Sc", "1f", "2/3", "1/3", 0.5], ["F", "6l", 0.3916, 0.0134, 0.6897]], "relaxed_in": "r²SCAN+U (U = 1.7 eV on Mn)", "starting_structure": "a calculated one from the Alexandria database"}, "ground_state": {"method": "r²SCAN+U", "program": "our DFT code", "energy_above_hull_meV_per_atom": 40, "magnetic_order": "ferromagnetic", "kind_of_order_is_decided_in_this_method": false}, "notes_on_the_results": {"notes": ["The highest energy at which Rb 4p holds most of the states is −8.78 eV, and the next band begins 3.30 eV above that.", "The rest of the states lies in shells that aren't named, such as most elements' outer s, or in no orbital, as between the atoms. At the conduction-band bottom it is so large that the named shells are a poor description. Most metals' empty p shells aren't projected on, so their neighbours' counts and shares take in part of that weight.", "The remaining notes are on the crystal's structure and ground state.", "The magnetic order is undecided, since the lowest states are too close to rank with confidence.", "The gap depends on the order: in r²SCAN+U and on the same k-points, another state, with opposed spins and no net moment, has a gap that is 0.15 eV wider."]}, "run_times": {"this_property": ["Our DFT code, r²SCAN+U single point with density of states (9 atoms, 5×5×5 k-mesh, 1,440-point k-mesh for the density of states, spin-polarised): 69 s on 16 vCPUs (Intel Xeon)."]}}